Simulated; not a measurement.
{"material": "In(101) on CaTiO₃(100) (orthorhombic perovskite structure)", "family": "metal films on oxides and halides", "design": {"metal": "In(101)", "substrate": "CaTiO3(100)"}, "interface": "In(101) on CaTiO₃(100) (orthorhombic perovskite structure)", "metal_structure": "body-centred tetragonal", "model": "A clean film on a clean face, at 0 K. It is strained to a common cell with at least six of its atoms to a layer, and never to a smaller one or a multiple of that, even where the two lattices match, so it usually meets the face at many different sites. The work of adhesion is the work to part them, or twice the metal's surface energy if that is less. The contact angle follows from it by the Young–Dupré equation.", "method": "r²SCAN+rVV10 with PAW at 450 eV, in the DFT code. The learned potential PET-MAD searched for the face's reconstruction and the film's placing, and DFT relaxed the lowest that it found, with the ceramic's lower half held and the film's outer layers rigid. There is no dipole correction. Each material's crystal and surface energy, and an insulator's band edges, were calculated once beforehand, and aren't among this design's timed runs.", "check_against_measurements": {"summary": "The work of adhesion was compared with published wetting, mostly read at second hand (Harding 1970, Ogino 1973, Li 1992, Gladkikh 2015, and others). Nearly all is of liquid drops, whose works were divided by 0.78, the median ratio of the liquids' measured tensions to the calculated surface energies. On 46 pairs, changes were 0.73 J/m² off, against 0.84 for predicting none, but changes of substrate alone were no better than predicting none, and Fe, Co and Ni on silica came out about 1 J/m² too low. So the least change is supported only for a change of metal. A single contact angle, fitted to all pairs, does better, at 0.60. Pairs that reacted in the laboratory were left out, though some are allowed here, such as Ti on MgO. The angle was not scored, and the height and the barrier are unchecked. Three pairs that were found later, on Y₂O₃ and BaTiO₃, were missed by 0.4 to 0.6 J/m², and leave those figures nearly as they are. Only 16 of the listed crystals were compared, so the rest are unchecked, as are films of Sb, Bi and compounds.", "properties": {"work of adhesion": {"bar": "missed, with an error in a change of 0.73 J/m² where at most 0.45 was allowed, and 73% of signs right where 80% were needed", "least_change_taken_as_resolved": "0.8 J/m²"}}, "failed": {"a work of adhesion's change between two substrates": "an error in a change of 0.68 J/m², against a bar of 0.45 and 0.60 for predicting no change"}}, "warnings": ["A barrier below about 1 eV may be no barrier at all, since r²SCAN's Fermi level stops near its own conduction edge, which lies up to 0.8 eV below HSE06's.", "There is no Hubbard U, and no spin unless the metal is a magnet, so electrons that pass to the oxide's cations are poorly described."], "caution": "Some of these results are doubtful; see the notes after them.", "work_of_adhesion_J_per_m2": 0.61, "work_to_part_J_per_m2": 0.61, "work_to_part_before_sides_relax_J_per_m2": 0.85, "work_to_part_by_PET_MAD_J_per_m2": 0.43, "given_back_as_sides_relax_J_per_m2": {"film": 0.09, "ceramic": 0.16}, "contact_angle_degrees": 80, "metal_surface_energy_J_per_m2": 0.52, "ceramic_surface_energy_mean_of_both_faces_J_per_m2": 1.37, "first_layer_above_highest_ceramic_atom_angstrom": 2.37, "first_layer_to_nearest_ceramic_atom": {"In–O": {"least_angstrom": 2.25, "mean_angstrom": 3.0, "film_atoms": 13, "film_atoms_near_the_least": 6, "near_means_within_angstrom": 0.35}, "In–Ca": {"least_angstrom": 3.46, "mean_angstrom": 3.82, "film_atoms": 13, "film_atoms_near_the_least": 7, "near_means_within_angstrom": 0.35}, "In–Ti": {"least_angstrom": 3.37, "mean_angstrom": 3.87, "film_atoms": 13, "film_atoms_near_the_least": 7, "near_means_within_angstrom": 0.35}}, "in_the_top_angstrom_of_a_cell_of_the_bare_face": "4 O, 1 Ca and 2 Ti", "area_angstrom2": 122.1, "film_principal_strains": [0.0621, -0.0689], "angle_as_laid_between_film_shortest_in_plane_bond_and_face_shortest_repeat_degrees": 35.4, "k_mesh": [5, 1, 1], "electron_barrier_with_HSE06_edges_eV": 0.06, "ceramic_HSE06_gap_on_its_mesh_eV": 3.94, "barrier_range_over_the_middle_atoms_eV": 0.58, "barrier_definition": "The bulk's HSE06 conduction edge, lined up on the electrostatic potential at the slab's middle atoms, less the slab's r²SCAN+rVV10 Fermi level. The range is the span of those atoms' line-ups. That span is between single sites of a thin, relaxed slab, and isn't the mean's error. In 173 test designs the innermost atoms alone moved the mean by at most about 0.25 eV.", "bulk_HSE06_and_r2SCAN_edges_seconds_on_16_CPUs": 83, "crystals": ["CaTiO₃ is indexed in Pnma, with a = 5.435 Å, b = 7.608 Å, c = 5.350 Å, as DFT relaxed it. It started from the Crystallography Open Database's entry 1567488, which PET-MAD relaxed first."], "structure_relaxed_by_PET_MAD": {"cell_angstrom": [[0.0, 5.35, 0.0], [-22.823, 0.0, 0.0], [0.0, 0.0, 31.875]], "elements": ["O", "O", "O", "O", "O", "O", "Ca", "Ca", "Ca", "O", "O", "O", "Ti", "Ti", "Ti", "Ti", "Ti", "Ti", "O", "O", "O", "Ca", "Ca", "Ca", "O", "O", "O", "O", "O", "O", "O", "O", "O", "O", "O", "O", "Ca", "Ca", "Ca", "O", "O", "O", "Ti", "Ti", "Ti", "Ti", "Ti", "Ti", "O", "O", "O", "Ca", "Ca", "Ca", "O", "O", "O", "O", "O", "O", "O", "O", "O", "O", "O", "O", "Ca", "Ca", "Ca", "O", "O", "O", "Ti", "Ti", "Ti", "Ti", "Ti", "Ti", "O", "O", "O", "Ca", "Ca", "Ca", "O", "O", "O", "O", "O", "O", "O", "O", "O", "O", "O", "O", "Ca", "Ca", "Ca", "O", "O", "O", "Ti", "Ti", "Ti", "Ti", "Ti", "Ti", "O", "O", "O", "Ca", "Ca", "Ca", "O", "O", "O", "O", "O", "O", "In", "In", "In", "In", "In", "In", "In", "In", "In", "In", "In", "In", "In", "In", "In", "In", "In", "In", "In", "In", "In", "In", "In", "In", "In", "In", "In", "In", "In", "In", "In", "In", "In", "In", "In", "In", "In", "In", "In", "In", "In", "In", "In", "In", "In", "In", "In", "In", "In", "In", "In", "In"], "positions_angstrom": [[-3.908, 1.726, 5.5], [-11.515, 1.726, 5.5], [-19.123, 1.726, 5.5], [-7.503, 1.726, 5.5], [-15.111, 1.726, 5.5], [-22.719, 1.726, 5.5], [-1.901, 2.681, 6.242], [-9.509, 2.681, 6.242], [-17.117, 2.681, 6.242], [-5.705, 4.988, 6.15], [-13.313, 4.988, 6.15], [-20.921, 4.988, 6.15], [-22.739, 0.257, 6.456], [-7.523, 0.257, 6.456], [-15.131, 0.257, 6.456], [-3.887, 0.257, 6.456], [-11.495, 0.257, 6.456], [-19.103, 0.257, 6.456], [-1.902, 0.121, 6.401], [-9.509, 0.121, 6.401], [-17.117, 0.121, 6.401], [-5.705, 2.774, 6.592], [-13.313, 2.774, 6.592], [-20.921, 2.774, 6.592], [-3.572, 3.74, 7.515], [-11.18, 3.74, 7.515], [-18.788, 3.74, 7.515], [-0.231, 3.74, 7.515], [-7.838, 3.74, 7.515], [-15.446, 3.74, 7.515], [-4.096, 1.06, 8.074], [-11.704, 1.06, 8.074], [-19.312, 1.06, 8.074], [-7.314, 1.06, 8.074], [-14.922, 1.06, 8.074], [-22.53, 1.06, 8.074], [-1.902, 5.338, 8.905], [-9.51, 5.338, 8.905], [-17.118, 5.338, 8.905], [-5.706, 3.09, 9.055], [-13.313, 3.09, 9.055], [-20.921, 3.09, 9.055], [-0.005, 2.808, 9.106], [-7.613, 2.808, 9.106], [-15.221, 2.808, 9.106], [-3.799, 2.808, 9.106], [-11.406, 2.808, 9.106], [-19.014, 2.808, 9.106], [-1.902, 2.283, 9.19], [-9.509, 2.283, 9.19], [-17.117, 2.283, 9.19], [-5.706, 0.095, 9.478], [-13.313, 0.095, 9.478], [-20.921, 0.095, 9.478], [-3.496, 4.233, 10.292], [-11.104, 4.233, 10.292], [-18.712, 4.233, 10.292], [-0.308, 4.233, 10.292], [-7.916, 4.233, 10.292], [-15.524, 4.233, 10.292], [-4.088, 1.554, 10.812], [-11.694, 1.553, 10.83], [-19.296, 1.55, 10.818], [-7.322, 1.553, 10.81], [-14.932, 1.554, 10.836], [-22.536, 1.552, 10.811], [-1.905, 2.73, 11.532], [-9.513, 2.737, 11.535], [-17.115, 2.73, 11.532], [-5.702, 4.947, 11.847], [-13.313, 4.942, 11.828], [-20.92, 4.947, 11.846], [-22.824, 0.093, 11.92], [-7.608, 0.099, 11.925], [-15.201, 0.095, 11.945], [-3.804, 0.094, 11.921], [-11.424, 0.098, 11.95], [-19.016, 0.09, 11.931], [-1.899, 0.376, 12.019], [-9.511, 0.38, 12.046], [-17.109, 0.372, 12.058], [-5.707, 2.666, 12.091], [-13.298, 2.674, 12.112], [-20.921, 2.668, 12.085], [-3.484, 3.678, 12.982], [-11.104, 3.666, 12.987], [-18.712, 3.663, 12.974], [-0.313, 3.67, 12.978], [-7.913, 3.683, 12.983], [-15.518, 3.66, 12.983], [-4.027, 0.982, 13.585], [-11.67, 0.974, 13.624], [-19.264, 0.963, 13.603], [-7.359, 0.991, 13.587], [-14.949, 0.955, 13.642], [-22.599, 0.969, 13.594], [-1.9, -0.011, 14.457], [-9.483, 0.009, 14.455], [-17.128, -0.017, 14.483], [-5.688, 2.846, 14.525], [-13.308, 2.894, 14.562], [-20.933, 2.834, 14.518], [-0.082, 2.774, 14.522], [-7.673, 2.797, 14.534], [-15.288, 2.767, 14.521], [-3.72, 2.786, 14.529], [-11.324, 2.79, 14.547], [-18.947, 2.771, 14.519], [-1.902, 2.208, 14.854], [-9.494, 2.228, 14.852], [-17.125, 2.208, 14.84], [-5.684, -0.089, 14.849], [-13.306, -0.098, 15.051], [-20.944, -0.113, 14.867], [-3.643, 4.249, 15.635], [-11.197, 4.257, 15.656], [-18.911, 4.22, 15.637], [-0.159, 4.228, 15.64], [-7.701, 4.256, 15.633], [-15.41, 4.195, 15.678], [-2.011, 1.561, 18.307], [-5.47, 1.654, 18.065], [-8.866, 1.724, 18.23], [-12.033, 1.747, 18.042], [-16.024, 3.866, 17.835], [-19.379, 4.076, 17.878], [-23.044, 4.193, 17.895], [-3.673, 4.258, 17.889], [-7.3, 4.369, 17.902], [-10.515, -0.962, 17.808], [-14.902, 1.169, 18.478], [-18.037, 1.38, 18.412], [-21.322, 1.492, 18.116], [-4.378, 0.892, 20.867], [-7.868, 1.188, 21.019], [-11.478, 1.567, 21.109], [-14.718, 2.553, 21.152], [-18.36, 2.918, 21.062], [-21.855, 3.133, 20.896], [-2.627, 3.441, 21.008], [-6.109, 3.717, 20.9], [-9.657, 4.047, 21.056], [-12.803, 4.429, 19.864], [-16.507, -0.006, 21.004], [-20.139, 0.328, 20.888], [-23.62, 0.571, 20.982], [-2.824, 0.049, 23.676], [-6.336, 0.46, 23.676], [-9.847, 0.872, 23.676], [-13.358, 1.284, 23.676], [-16.869, 1.695, 23.676], [-20.381, 2.107, 23.676], [-23.892, 2.518, 23.676], [-4.58, 2.93, 23.676], [-8.091, 3.342, 23.676], [-11.602, 3.753, 23.676], [-15.114, 4.165, 23.676], [-18.625, 4.576, 23.676], [-22.136, 4.988, 23.676], [-2.995, 1.939, 26.375], [-6.506, 2.351, 26.375], [-10.017, 2.762, 26.375], [-13.529, 3.174, 26.375], [-17.04, 3.585, 26.375], [-20.551, 3.997, 26.375], [-24.062, 4.408, 26.375], [-4.75, 4.82, 26.375], [-8.262, -0.119, 26.375], [-11.773, 0.293, 26.375], [-15.284, 0.704, 26.375], [-18.796, 1.116, 26.375], [-22.307, 1.527, 26.375]]}, "structure_relaxed_by_DFT": {"cell_angstrom": [[0.0, 5.35, 0.0], [-22.823, 0.0, 0.0], [0.0, 0.0, 31.875]], "elements": ["O", "O", "O", "O", "O", "O", "Ca", "Ca", "Ca", "O", "O", "O", "Ti", "Ti", "Ti", "Ti", "Ti", "Ti", "O", "O", "O", "Ca", "Ca", "Ca", "O", "O", "O", "O", "O", "O", "O", "O", "O", "O", "O", "O", "Ca", "Ca", "Ca", "O", "O", "O", "Ti", "Ti", "Ti", "Ti", "Ti", "Ti", "O", "O", "O", "Ca", "Ca", "Ca", "O", "O", "O", "O", "O", "O", "O", "O", "O", "O", "O", "O", "Ca", "Ca", "Ca", "O", "O", "O", "Ti", "Ti", "Ti", "Ti", "Ti", "Ti", "O", "O", "O", "Ca", "Ca", "Ca", "O", "O", "O", "O", "O", "O", "O", "O", "O", "O", "O", "O", "Ca", "Ca", "Ca", "O", "O", "O", "Ti", "Ti", "Ti", "Ti", "Ti", "Ti", "O", "O", "O", "Ca", "Ca", "Ca", "O", "O", "O", "O", "O", "O", "In", "In", "In", "In", "In", "In", "In", "In", "In", "In", "In", "In", "In", "In", "In", "In", "In", "In", "In", "In", "In", "In", "In", "In", "In", "In", "In", "In", "In", "In", "In", "In", "In", "In", "In", "In", "In", "In", "In", "In", "In", "In", "In", "In", "In", "In", "In", "In", "In", "In", "In", "In"], "positions_angstrom": [[-3.908, 1.726, 5.5], [-11.515, 1.726, 5.5], [-19.123, 1.726, 5.5], [-7.503, 1.726, 5.5], [-15.111, 1.726, 5.5], [-22.719, 1.726, 5.5], [-1.901, 2.681, 6.242], [-9.509, 2.681, 6.242], [-17.117, 2.681, 6.242], [-5.705, 4.988, 6.15], [-13.313, 4.988, 6.15], [-20.921, 4.988, 6.15], [-22.739, 0.257, 6.456], [-7.523, 0.257, 6.456], [-15.131, 0.257, 6.456], [-3.887, 0.257, 6.456], [-11.495, 0.257, 6.456], [-19.103, 0.257, 6.456], [-1.902, 0.121, 6.401], [-9.509, 0.121, 6.401], [-17.117, 0.121, 6.401], [-5.705, 2.774, 6.592], [-13.313, 2.774, 6.592], [-20.921, 2.774, 6.592], [-3.572, 3.74, 7.515], [-11.18, 3.74, 7.515], [-18.788, 3.74, 7.515], [-0.231, 3.74, 7.515], [-7.838, 3.74, 7.515], [-15.446, 3.74, 7.515], [-4.096, 1.06, 8.074], [-11.704, 1.06, 8.074], [-19.312, 1.06, 8.074], [-7.314, 1.06, 8.074], [-14.922, 1.06, 8.074], [-22.53, 1.06, 8.074], [-1.902, 5.338, 8.905], [-9.51, 5.338, 8.905], [-17.118, 5.338, 8.905], [-5.706, 3.09, 9.055], [-13.313, 3.09, 9.055], [-20.921, 3.09, 9.055], [-0.005, 2.808, 9.106], [-7.613, 2.808, 9.106], [-15.221, 2.808, 9.106], [-3.799, 2.808, 9.106], [-11.406, 2.808, 9.106], [-19.014, 2.808, 9.106], [-1.902, 2.283, 9.19], [-9.509, 2.283, 9.19], [-17.117, 2.283, 9.19], [-5.706, 0.095, 9.478], [-13.313, 0.095, 9.478], [-20.921, 0.095, 9.478], [-3.496, 4.233, 10.292], [-11.104, 4.233, 10.292], [-18.712, 4.233, 10.292], [-0.308, 4.233, 10.292], [-7.916, 4.233, 10.292], [-15.524, 4.233, 10.292], [-4.093, 1.561, 10.778], [-11.697, 1.554, 10.789], [-19.307, 1.559, 10.788], [-7.312, 1.56, 10.778], [-14.924, 1.563, 10.802], [-22.526, 1.562, 10.785], [-1.895, 2.727, 11.527], [-9.522, 2.729, 11.538], [-17.112, 2.727, 11.526], [-5.699, 4.954, 11.842], [-13.315, 4.95, 11.817], [-20.92, 4.95, 11.837], [-22.816, 0.094, 11.919], [-7.608, 0.098, 11.914], [-15.2, 0.098, 11.94], [-3.796, 0.096, 11.912], [-11.424, 0.086, 11.946], [-19.013, 0.094, 11.924], [-1.895, 0.403, 11.993], [-9.508, 0.403, 12.016], [-17.112, 0.408, 12.029], [-5.701, 2.665, 12.082], [-13.282, 2.67, 12.102], [-20.921, 2.662, 12.095], [-3.463, 3.693, 12.957], [-11.093, 3.685, 12.971], [-18.697, 3.684, 12.956], [-0.322, 3.689, 12.967], [-7.925, 3.699, 12.959], [-15.546, 3.689, 12.958], [-4.023, 1.002, 13.573], [-11.674, 0.992, 13.597], [-19.273, 0.985, 13.595], [-7.349, 1.006, 13.572], [-14.94, 0.976, 13.626], [-22.585, 0.991, 13.586], [-1.894, -0.0, 14.414], [-9.486, -0.0, 14.405], [-17.121, -0.009, 14.444], [-5.682, 2.88, 14.473], [-13.317, 2.951, 14.481], [-20.93, 2.867, 14.502], [-0.074, 2.791, 14.518], [-7.668, 2.797, 14.505], [-15.271, 2.789, 14.494], [-3.714, 2.795, 14.506], [-11.331, 2.779, 14.554], [-18.933, 2.78, 14.5], [-1.894, 2.217, 14.845], [-9.482, 2.228, 14.811], [-17.12, 2.22, 14.811], [-5.684, -0.099, 14.798], [-13.292, -0.1, 15.0], [-20.936, -0.11, 14.854], [-3.636, 4.275, 15.583], [-11.177, 4.258, 15.623], [-18.9, 4.238, 15.603], [-0.161, 4.259, 15.61], [-7.702, 4.268, 15.592], [-15.407, 4.212, 15.644], [-2.149, 1.66, 18.348], [-5.54, 1.662, 17.972], [-8.933, 1.661, 18.229], [-12.077, 1.743, 17.67], [-16.09, 3.78, 17.774], [-19.447, 3.993, 17.832], [-23.141, 4.282, 17.877], [-3.773, 4.317, 17.833], [-7.292, 4.312, 17.849], [-10.457, -1.003, 17.766], [-14.888, 1.072, 18.408], [-18.12, 1.265, 18.395], [-21.466, 1.554, 18.166], [-4.567, 0.954, 20.797], [-8.005, 1.208, 20.973], [-11.588, 1.486, 20.877], [-14.705, 2.586, 20.995], [-18.35, 2.927, 20.941], [-21.96, 3.18, 20.822], [-2.752, 3.513, 20.902], [-6.297, 3.772, 20.791], [-9.789, 4.034, 20.945], [-12.804, 4.332, 19.575], [-16.47, -0.026, 20.898], [-20.18, 0.325, 20.817], [-23.718, 0.578, 20.913], [-2.836, 0.06, 23.437], [-6.347, 0.471, 23.437], [-9.858, 0.883, 23.437], [-13.369, 1.294, 23.437], [-16.881, 1.706, 23.437], [-20.392, 2.118, 23.437], [-23.903, 2.529, 23.437], [-4.591, 2.941, 23.437], [-8.102, 3.352, 23.437], [-11.614, 3.764, 23.437], [-15.125, 4.176, 23.437], [-18.636, 4.587, 23.437], [-22.148, 4.999, 23.437], [-3.006, 1.95, 26.137], [-6.517, 2.362, 26.137], [-10.029, 2.773, 26.137], [-13.54, 3.185, 26.137], [-17.051, 3.596, 26.137], [-20.562, 4.008, 26.137], [-24.074, 4.419, 26.137], [-4.762, 4.831, 26.137], [-8.273, -0.108, 26.137], [-11.784, 0.304, 26.137], [-15.296, 0.715, 26.137], [-18.807, 1.127, 26.137], [-22.318, 1.538, 26.137]]}, "notes_on_the_results": {"warnings": ["The first layer's atoms have moved sideways against one another by 0.6 Å in rms, so that layer has turned or rearranged under the rest of the film, and the results are for that structure. In PET-MAD this placing takes 0.43 J/m² to part, against a median of 0.40 for all 16."]}, "run_times": ["search of a film's placings with PET-MAD (172 atoms): 238 s on 16 vCPUs (Intel Xeon).", "r²SCAN+rVV10 relaxation of a slab, 5 runs (52 to 172 atoms): 66 to 673 s each on 16 vCPUs (AMD EPYC).", "r²SCAN+rVV10 levels of a slab (172 atoms): 134 s on 16 vCPUs (AMD EPYC)."]}